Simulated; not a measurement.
{"film": "TiAl", "face": "γ-TiAl(110)", "precursor": "Ti(CH3CH(CH3)O)4", "co_reactants": ["AlH3(N(CH3)3)"], "about": "A calculated cycle of thermal atomic layer deposition (ALD), in growth on one face of the film itself, so it says nothing of nucleation on another material. Its values are calculated, and use a measurement only where they say so. The precursor and the process may never have been tried, and volatility wasn't calculated. * marks an adsorbed species, (g) a gas and (s) a solid. Formulas show which atoms are joined, and no multiple bonds.", "caveat": "In rev-vdW-DF2's tests of this slab with Cl, CO and an adatom, a finer k-mesh than the energies' moved an energy of adsorption by up to 0.02 eV (1.3%), a wider cell (where the site was the same) by 0.02 eV (1.4%), and more held layers by 0.09 eV (6.0%), where the percentages are of those energies' mean size. The film is taken to be this form of the crystal, though it may grow in another, or be amorphous. The clean slab has no moment in rev-vdW-DF2, but r²SCAN+rVV10 has a magnetic state that is 5 meV an atom lower, which isn't used.", "series": ["Thermal ALD on γ-TiAl(110) with AlH3(N(CH3)3), in which the metal's precursor changes", "Thermal ALD on γ-TiAl(110) from Ti(CH3CH(CH3)O)4, in which the co-reactant changes", "Thermal ALD from Ti(CH3CH(CH3)O)4 and AlH3(N(CH3)3), in which the film or its face changes"], "conditions": "Ti(CH3CH(CH3)O)4 at 10 Pa for 2 s, then AlH3(N(CH3)3) at 100 Pa for 10 s, each followed by 5 s in vacuum.", "method": {"slab": "The slab was cut from the crystal at rev-vdW-DF2's lattice (a = 2.808, c = 4.064 Å), and is 8.4 Å thick, with its lowest 57% of atoms held and Al outermost. Its indices are those of the usual four-atom cell, whose a is √2 times that one. In rev-vdW-DF2 it had the lowest surface energy, by only 1 to 3%, of 8 endings of 5 low-index faces that aren't polar, each in its smallest cell, at chemical potentials midway between those of the film's equilibria with its two neighbouring solids.", "dft": "Plane-wave PAW DFT in our DFT code. Each adsorbed fragment and each step was calculated alone on a slab about 11 to 14 Å wide. Learned potentials proposed poses and paths, and rev-vdW-DF2 gave the structures and the adsorbates' harmonic vibrations. r²SCAN+rVV10, optB88-vdW and RPBE are single points on those. optB88-vdW is close kin to rev-vdW-DF2, so their agreement shows little. RPBE has no dispersion, and can leave a molecule unbound on those structures, which acts as a false barrier to its landing, so its kinetics means little for bulky precursors. r²SCAN+rVV10 would make this slab a magnet, so for states with a moment it ran without spin, and rev-vdW-DF2's change with spin was added. ", "network": "The steps were listed by rule: the loss of each ligand, the scissions of small fragments, chosen transfers of H and of ligands, and the ways to volatile products. A step outside that list may be faster. A metal complex or silane that any of our cycles doses is taken only in the pose in which it lands, even where a step makes it on the face. Some have a form that is lower by 0.2 to about 2 eV, so such a step can be far too slow. A larger ligand breaks down only by the one or two routes that a rough search with the learned potential PET-MAD found easiest, and takes H in one order. That choice matters: for one Ru precursor, adding other cycles' carbon fragments cut the growth 7 to 600 times, and the precursor's own deposition thousands of times. The co-reactant by itself runs on all this cycle's steps, which depend on the precursor's ligands, so its own deposit, and whether growth counts as self-limited, can differ greatly between cycles on one face.", "rates": "Harmonic transition-state theory, on the adsorbates' own modes less a saddle's lowest, with those under 50 cm⁻¹ raised to that, and ideal gases with their full entropy. There's no tunnelling, and equivalent paths count once. Diffusion and a molecule's landing in its adsorbed state are assumed to have no barrier. An atom joins or leaves a solid, with no barrier, as a bare adatom. On a flat face a lone one usually lies well above the solid, so the last ligand may leave more easily at a real step or island. A metal atom can also do so with one of the face's O, as at a kink, and in a further run with one halogen. Either can give etching, which may or may not be real. Where DFT's layers of a compound film's own elements, or of Al or Zn, gather into islands, atoms also pass straight between those and the solids, which can speed etching as well as growth, though a step's values are a lone adatom's. Other atoms first have to leave theirs.", "simulation": "Our own mean-field rate equations, with 15 sites a nm² and nothing fitted to measurements, ran from the clean face for up to 100 cycles. Residues can go on building up for thousands, so even a growth that isn't marked as still changing may later fall, or stop. By-products never return, one with a metal, Si or B but no C or H leaves no faster than its vapour pressure in that functional allows (where it isn't also a reactant, and the calculated solids and 100 Pa of O2 can make it up; RPBE's is often many powers of ten above the others', and can give false etching), and the face keeps its structure. In a cycle, residues stay on top and block the face, and a solid that their chemical potentials favour is only noted. The precursor was also run by itself, on the steps that all its cycles on this face share, and once more with its metal's carbides, nitrides, oxides and phosphides free to grow and one atomic layer of the film within reach. Any carbon of its own can also become graphite, with no barrier, in a third such run, and in no other. In those three its own O, and its N except on a nitride, are crowded as its other fragments are. No other solid has a surface of its own, so the model can miss the growth of an oxide that ends a real window. The cycles ended sooner only where they repeated exactly, or were very slow to integrate. Any others are marked as still changing if their deposit varied by over 5% plus 0.005 atoms a nm² in the last 30, unless they swing. A swing's mean can depend on the time steps. The metal and each calculated compound of the film's two elements can grow, with no barrier to nucleation or to mixing, though a bare metal atom reaches a compound only through its pure solid, and one atomic layer of the earlier film can react in each cycle, or in the whole of a reactant's run by itself. Many windows rest on that depth. Bare foreign adatoms that are under 1e-20 a site name no solid, unless the face also holds islands of them, or bare carbon chains.", "crowding": "A fragment's binding weakens as in DFT's layers of it, or of one with the same two or more atoms other than H, and steeply beyond the densest, which a small cell can make too sharp for a large ligand. Any other, and NH3, is raised by the layer's spreading pressure times its van der Waals footprint, and if it's volatile by at most its binding. Any attraction in DFT's layers is left out, unless single atoms gather into islands. A gas with a calculated vapour pressure counts as volatile above 1e-4 Pa, a sharp switch that can itself start or stop the growth. Only this cycle's own layers lend their curves, so another cycle on this face may crowd the same fragment differently. A molecule that may lie on top of the layer takes almost no room, so one that evaporates slowly can pile up past a layer. A metal complex's saddle is raised as its reactants are, and any other by the mean of its two sides. There are no hydrogen bonds between unlike species, so NH3 and H2O are hindered too much. In 5678 of our rev-vdW-DF2 calculations of a fragment or a saddle in a layer of another, made after this rule was chosen, the mean rise was 0.52 eV, and 0.80 eV by this rule, whose mean error was 0.50 eV (77% of the rises' mean size). 40% of those layers were of O, CO, Cl or F, and 75% on pure metals. A full layer can jam, since a step's products need their whole size in it, which can give a false lack of growth. Growth can be very sensitive to those sizes: making one residue 7% smaller cut one cycle's a hundredfold, and giving fragments that differ only in H their own sizes, in place of one, moved some onsets by over 200 K, in several functionals alike. The model also assumes that H crowds only H, that bare metal atoms crowd only each other, that a co-reactant's own O, N, halogen, Si, B, Al or Zn species crowd only each other (but for O beside a halide or oxide precursor), and that all the rest crowd each other. In DFT's layers those groups do crowd each other. The assumption stands in for a real layer's defects and for reactions on top of it, so the groups' amounts can add up to more than a real face holds. One further run has a single group. Where a layer was calculated in two cells, and its lone fragment binds more strongly in the wider one than in the narrower, that gain is left out, as is any smaller repulsion. Once off its Al, the alane's amine is crowded with the precursor's residues, on its own layer's curve, but is raised by at most its binding."}, "checks_against_measurements": ["This model missed our pass mark against published processes (70% of each outcome right, and temperatures within 50 K, better than guessing their median and 75% in order). So did an earlier version, whose cases guided its changes. It ran at its own doses, on flat faces, and is fitted to no case, but wasn't built blind to any. Growth counted, self-limited or not, at any temperature that the paper tried, unless one foreign solid stayed favoured. The figures are rev-vdW-DF2's. Its new cases are too few for a pass. Of 6 processes that grew the metal, it grew it in 3, but all of those are just old cases with one more dose. In 6 that grew an oxide or a nitride, it grew no metal, but nothing else either. For 7 precursors, its temperatures of decomposition were a mean 219 K from the published ones (42% of the absolute temperature; +162 K with its sign), or 120 K (23%; +40 K) if their carbon can become graphite, against 85 K for guessing their median. Many of the published ones are only upper bounds, and one is disputed. On the old cases, which are no test of the changes, it grew the metal in 19 of the 24 that did (RPBE in 4, and rev-vdW-DF2 in 2 if every adsorbate crowds every other), and wrongly in 3 of the 11 that didn't. It was off by 78 K (16%; +58 K) in 18 lowest reported temperatures of growth, against 47 K for guessing, and by 267 K (50%; +255 K) in 8 of decomposition, or 126 K (24%; +37 K) with graphite, against 86 K. Temperatures outside 50 to 650 °C count as those ends, and without graphite 9 of the 15 precursors didn't decompose below 650 °C. Most of the processes that grew the metal burn the ligands of Ru, Rh or Ir, and none confirms the model's growth from a chloride, or of a silicide or an aluminide.", "Against the tabulated enthalpies of 26 whole reactions of 12 precursors (halides, carbonyls and RuO₄), for each molecule of precursor, the mean absolute error was 1.57 eV (47% of the mean size) in rev-vdW-DF2, 1.59 (47%) in r²SCAN+rVV10, 1.94 (57%) in optB88-vdW and 1.76 (52%) in RPBE. Every one was too far uphill in every method, so the methods' spread doesn't show this error. VASP repeated three of them in all but RPBE, and was a further 0.05 to 0.36 eV uphill (2% to 13% of the error). In rev-vdW-DF2, 93 differences between them of over 0.3 eV (5.1 on average) were 15% off, and 95% had the right sign. So rev-vdW-DF2 missed our pass mark (0.5 eV and 15%). For 3 that burn two precursors' ligands, the mean absolute error was 5.53 eV (8.9% of the mean size) in rev-vdW-DF2, 4.46 (7.1%) in r²SCAN+rVV10, 5.67 (9.1%) in optB88-vdW and 4.88 (7.8%) in RPBE. So rev-vdW-DF2 missed our pass mark (the same).", "Against 15 barriers of small molecules on Ru, Rh, Ir and NiAl, derived from measurements (three are those of functionals that match molecular beams, one of them RPBE), the mean absolute error was 0.41 eV (46% of the mean size) in rev-vdW-DF2, 0.50 (55%) in r²SCAN+rVV10, 0.35 (39%) in optB88-vdW and 0.16 (18%) in RPBE. On average rev-vdW-DF2 put the 7 from the gas 0.56 eV (77%) too low, the 5 splittings on the surface 0.29 eV (31%) too low and the 3 recombinations 0.28 eV (22%) too high. In rev-vdW-DF2, 29 differences between them of over 0.2 eV (0.87 on average) were 58% off, and 86% had the right sign. So rev-vdW-DF2 missed our pass mark (0.2 eV and 25%, with differences under 50% off and 85% right in sign). RPBE met it. Trends between faces are barely tested. No measured case had a halogen, a precursor or a large ligand, or was on Mo or a silicide.", "Against 9 binding energies of H, O and small molecules on Ru, Rh and Ir, derived from measurements, the mean absolute error was 0.33 eV (29% of the mean size) in rev-vdW-DF2, 0.49 (43%) in r²SCAN+rVV10, 0.33 (29%) in optB88-vdW and 0.29 (25%) in RPBE. In rev-vdW-DF2, all of them were too strong. RPBE's error is mostly that of NH₃ and two alkanes, which it binds too weakly or not at all. In rev-vdW-DF2, 7 differences between them of over 0.2 eV (0.61 on average) were 25% off, and 100% had the right sign. So rev-vdW-DF2 missed our pass mark (0.2 eV and 25%, with differences under 50% off and 85% right in sign). Trends between faces are barely tested. No measured case had a halogen, a precursor or a large ligand, or was on Mo or a compound."], "this_network": {"fragments": 83, "steps": {"with a saddle": 131, "with no saddle on their lowest proposed path": 2, "dropped, since a fragment of theirs falls apart by itself": 1}, "layers": 20}, "how_steps_are_given": "Each functional's list is the reaction energy and the barrier (electronic, in eV), and log10 of the rate constant per second at 200, 300 and 400 °C. All are for the bare face, and count from reactants that lie apart, so crowding changes them. A rate is the constant times each reactant's coverage, and a landing's is for one site at its dose's pressure. The bonds and the prefactor are rev-vdW-DF2's, and the prefactor goes with the electronic barrier at 300 °C. The lists of fastest steps rank only scissions, chosen transfers and desorption, and not additions or most other reverse steps, which may be faster.", "cycle": {"simulation": "rev-vdW-DF2's at 400 °C", "outcome": "the cycles deposit an excess of the co-reactant's metal, with solid Al2O3 favoured; the co-reactant by itself, from the clean face, goes on depositing its own metal", "route": "A closed route for one unit of film, which doesn't run at any useful rate. It's pieced together from the commonest steps in any of that simulation's cycles, with a preference for taking up a co-reactant and for ordinary by-products.", "net": {"reaction": "Ti(CH3CH(CH3)O)4(g) + 5 AlH3(N(CH3)3)(g) → TiAl(s) + 4 AlH2(CH3CH(CH3)O)(g) + 5 N(CH3)3(g) + 7/2 H2(g)", "electronic energy, and free energy at 200, 300 and 400 °C with each gas at 1 bar, in eV": {"rev-vdW-DF2": [3.83, -1.09, -2.01, -2.94], "r²SCAN+rVV10": [4.49, -0.42, -1.35, -2.28], "optB88-vdW": [4.33, -0.58, -1.51, -2.44], "RPBE": [2.4, -2.52, -3.44, -4.37]}, "agreement": "The functionals agree on the sign at 300 °C, where they differ by up to 2.09 eV, or 101% of its mean size.", "by_other_methods": {"about": "Enthalpy at 298 K, partly from measurement. The gases and the solid's free atoms are in each method, in Gaussians, with rev-vdW-DF2's vibrations. The atoms condense by their elements' measured enthalpies of sublimation (CRC Handbook, 2000), and a compound forms from its elements in rev-vdW-DF2. It has no spin–orbit coupling, whose lowering of a heavy atom would put deposition further downhill. No rate or simulation uses it. Against the tabulated enthalpies of 12 reductions of gaseous halides and oxides by H₂, the mean absolute error was 0.46 eV (20% of the mean size) in ωB97M-V, 0.55 (23%) in ωB97M(2) and 0.35 (15%) in CCSD(T). So ωB97M-V missed our pass mark (0.5 eV and 15%). On the 26 reactions by which the slabs' methods were checked, the mean absolute error was 0.72 eV (21% of the mean size) in ωB97M-V, 0.85 (25%) in ωB97M(2) and 0.32 (9.4%) in CCSD(T). On the 3 that burn ligands, the mean absolute error was 1.68 eV (2.7% of the mean size) in ωB97M-V, 1.68 (2.7%) in ωB97M(2) and 0.32 (2.1%) in CCSD(T) (on the 1 that gave a value). No scored case had Rh or Ir.", "enthalpy_at_25_°C_eV": {"ωB97M-V": 3.27, "ωB97M(2)": 3.74}}}, "doses": [{"dose": "Ti(CH3CH(CH3)O)4", "sum": "4 Al(s) + Ti(CH3CH(CH3)O)4(g) + Al* → TiAl(s) + 4 Al(CH3CH(CH3)O)*", "steps": [{"step": "Ti(CH3CH(CH3)O)4(g) → Ti(CH3CH(CH3)O)4*", "rev-vdW-DF2": [-3.28, 0.0, 3.7, 3.6, 3.6], "r²SCAN+rVV10": [-3.61, 0.0, 3.7, 3.6, 3.6], "optB88-vdW": [-3.56, 0.0, 3.7, 3.6, 3.6], "RPBE": [-0.54, 0.0, -1.7, -2.5, -3.0]}, {"step": "Ti(CH3CH(CH3)O)4* → Ti(CH3CH(CH3)O)3* + CH3CH(CH3)O*", "rev-vdW-DF2": [0.2, 0.83, 5.1, 6.6, 7.7], "r²SCAN+rVV10": [0.29, 0.96, 3.6, 5.4, 6.7], "optB88-vdW": [0.29, 0.85, 4.8, 6.4, 7.5], "RPBE": [-0.41, 0.67, 6.7, 8.0, 8.8], "bonds_at_the_saddle": "Ti–O 3.05 Å", "log10_prefactor": 13.9}, {"step": "Ti(CH3CH(CH3)O)3* → Ti(CH3CH(CH3)O)2* + CH3CH(CH3)O*", "rev-vdW-DF2": [0.49, 0.93, 2.3, 4.0, 5.2], "r²SCAN+rVV10": [0.53, 1.05, 1.0, 3.0, 4.3], "optB88-vdW": [0.5, 0.9, 2.7, 4.3, 5.5], "RPBE": [0.47, 0.94, 2.3, 4.0, 5.2], "bonds_at_the_saddle": "Ti–O 3.06 Å", "log10_prefactor": 12.2}, {"step": "Ti(CH3CH(CH3)O)2* → Ti(CH3CH(CH3)O)* + CH3CH(CH3)O*", "rev-vdW-DF2": [0.79, 1.28, -0.3, 2.1, 3.7], "r²SCAN+rVV10": [0.9, 1.44, -2.1, 0.6, 2.5], "optB88-vdW": [0.8, 1.29, -0.5, 1.9, 3.6], "RPBE": [0.8, 1.17, 0.8, 3.0, 4.5], "bonds_at_the_saddle": "Ti–O 2.85 Å", "log10_prefactor": 13.3}, {"step": "Ti(CH3CH(CH3)O)* → Ti* + CH3CH(CH3)O*", "rev-vdW-DF2": [0.64, 1.06, 1.7, 3.6, 5.0], "r²SCAN+rVV10": [0.74, 1.18, 0.3, 2.5, 4.0], "optB88-vdW": [0.63, 1.05, 1.7, 3.7, 5.0], "RPBE": [0.74, 1.11, 1.1, 3.1, 4.6], "bonds_at_the_saddle": "Ti–O 2.78 Å", "log10_prefactor": 12.9}, {"step": "Al(s) → Al*", "times": "4", "reaction_energy_eV": {"rev-vdW-DF2": 0.23, "r²SCAN+rVV10": 0.3, "optB88-vdW": 0.2, "RPBE": 0.3}}, {"step": "Al* + CH3CH(CH3)O* → Al(CH3CH(CH3)O)*", "times": "4", "rev-vdW-DF2": [-0.39, 0.33, 8.8, 9.4, 9.8], "r²SCAN+rVV10": [-0.52, 0.42, 7.8, 8.6, 9.1], "optB88-vdW": [-0.38, 0.34, 8.7, 9.3, 9.7], "RPBE": [-0.68, 0.44, 7.6, 8.4, 9.0], "bonds_at_the_saddle": "Al–O 3.00 Å", "log10_prefactor": 12.3}, {"step": "Ti* → Ti(s)", "reaction_energy_eV": {"rev-vdW-DF2": -0.58, "r²SCAN+rVV10": -0.61, "optB88-vdW": -0.57, "RPBE": -0.46}}, {"step": "3 Ti(s) + Al* → Ti3Al(s)", "times": "1/3", "reaction_energy_eV": {"rev-vdW-DF2": -1.37, "r²SCAN+rVV10": -1.55, "optB88-vdW": -1.34, "RPBE": -1.4}}, {"step": "1/2 Ti3Al(s) + Al* → 3/2 TiAl(s)", "times": "2/3", "reaction_energy_eV": {"rev-vdW-DF2": -0.91, "r²SCAN+rVV10": -1.05, "optB88-vdW": -0.88, "RPBE": -0.95}}]}, {"dose": "AlH3(N(CH3)3)", "sum": "5 AlH3(N(CH3)3)(g) + 4 Al(CH3CH(CH3)O)* → 4 Al(s) + 4 AlH2(CH3CH(CH3)O)(g) + Al* + 5 N(CH3)3(g) + 7/2 H2(g)", "steps": [{"step": "AlH3(N(CH3)3)(g) → AlH3(N(CH3)3)*", "times": "5", "rev-vdW-DF2": [-1.9, 0.0, 4.9, 4.9, 4.9], "r²SCAN+rVV10": [-2.16, 0.0, 4.9, 4.9, 4.9], "optB88-vdW": [-1.82, 0.0, 4.9, 4.9, 4.9], "RPBE": [-1.03, 0.0, 4.9, 4.9, 4.9]}, {"step": "AlH3(N(CH3)3)* → AlH2(N(CH3)3)* + H*", "times": "5", "rev-vdW-DF2": [-0.25, 0.22, 11.3, 11.6, 11.8], "r²SCAN+rVV10": [-0.3, 0.23, 11.2, 11.5, 11.8], "optB88-vdW": [-0.24, 0.28, 10.7, 11.1, 11.4], "RPBE": [-0.29, 0.3, 10.4, 10.9, 11.3], "bonds_at_the_saddle": "Al–H 2.28 Å", "log10_prefactor": 13.5}, {"step": "AlH2(N(CH3)3)* → AlH(N(CH3)3)* + H*", "times": "5", "rev-vdW-DF2": [-0.25, 0.16, 11.4, 11.7, 11.9], "r²SCAN+rVV10": [-0.27, 0.18, 11.1, 11.5, 11.7], "optB88-vdW": [-0.2, 0.21, 10.8, 11.2, 11.5], "RPBE": [-0.17, 0.26, 10.3, 10.8, 11.1], "bonds_at_the_saddle": "Al–H 2.36 Å", "log10_prefactor": 13.1}, {"step": "AlH(N(CH3)3)* → Al(N(CH3)3)* + H*", "times": "5", "rev-vdW-DF2": [-0.35, 0.2, 11.7, 12.0, 12.2], "r²SCAN+rVV10": [-0.37, 0.25, 11.1, 11.6, 11.8], "optB88-vdW": [-0.31, 0.24, 11.2, 11.6, 11.9], "RPBE": [-0.26, 0.32, 10.3, 10.9, 11.3], "bonds_at_the_saddle": "Al–H 2.02 Å", "log10_prefactor": 13.7}, {"step": "Al(N(CH3)3)* → Al* + N(CH3)3*", "times": "5", "rev-vdW-DF2": [0.25, 0.86, 4.6, 6.1, 7.2], "r²SCAN+rVV10": [0.38, 1.07, 2.4, 4.3, 5.7], "optB88-vdW": [0.23, 0.83, 5.0, 6.4, 7.5], "RPBE": [0.31, 0.67, 6.7, 7.8, 8.7], "bonds_at_the_saddle": "Al–N 3.06 Å", "log10_prefactor": 13.7}, {"step": "Al(CH3CH(CH3)O)* + H* → AlH(CH3CH(CH3)O)*", "times": "4", "rev-vdW-DF2": [0.03, 0.49, 7.5, 8.4, 9.0], "r²SCAN+rVV10": [0.08, 0.59, 6.5, 7.6, 8.3], "optB88-vdW": [-0.04, 0.49, 7.5, 8.4, 9.0], "RPBE": [0.16, 0.7, 5.3, 6.6, 7.5], "bonds_at_the_saddle": "Al–H 2.27 Å", "log10_prefactor": 12.7}, {"step": "AlH(CH3CH(CH3)O)* + H* → AlH2(CH3CH(CH3)O)*", "times": "4", "rev-vdW-DF2": [0.46, 0.5, 7.4, 8.3, 8.9], "r²SCAN+rVV10": [0.48, 0.53, 7.0, 7.9, 8.6], "optB88-vdW": [0.41, 0.49, 7.5, 8.4, 9.0], "RPBE": [0.32, 0.47, 7.6, 8.5, 9.1], "bonds_at_the_saddle": "Al–H 1.91 Å", "log10_prefactor": 12.6}, {"step": "AlH2(CH3CH(CH3)O)* → AlH2(CH3CH(CH3)O)(g)", "times": "4", "rev-vdW-DF2": [2.37, 2.37, -6.0, -1.8, 1.1], "r²SCAN+rVV10": [2.67, 2.67, -9.3, -4.5, -1.2], "optB88-vdW": [2.39, 2.39, -6.3, -2.0, 0.9], "RPBE": [1.61, 1.61, 2.0, 4.8, 6.8], "log10_prefactor": 19.0}, {"step": "N(CH3)3* → N(CH3)3(g)", "times": "5", "rev-vdW-DF2": [1.06, 1.06, 6.4, 8.1, 9.3], "r²SCAN+rVV10": [1.15, 1.15, 5.4, 7.3, 8.6], "optB88-vdW": [1.12, 1.12, 5.8, 7.6, 8.9], "RPBE": [0.32, 0.32, 13.0, 13.1, 13.1], "log10_prefactor": 17.4}, {"step": "2 H* → H2*", "times": "7/2", "rev-vdW-DF2": [1.09, 1.64, -3.6, -0.4, 1.8], "r²SCAN+rVV10": [1.23, 1.78, -5.1, -1.7, 0.7], "optB88-vdW": [1.04, 1.61, -3.3, -0.1, 2.0], "RPBE": [0.81, 1.47, -1.8, 1.0, 3.1], "bonds_at_the_saddle": "H–H 0.78 Å", "log10_prefactor": 14.0}, {"step": "H2* → H2(g)", "times": "7/2", "rev-vdW-DF2": [0.05, 0.05, 11.7, 11.6, 11.5], "r²SCAN+rVV10": [0.04, 0.04, 11.8, 11.7, 11.6], "optB88-vdW": [0.06, 0.06, 11.6, 11.5, 11.5], "RPBE": [0.0, 0.0, 12.2, 12.0, 11.9], "log10_prefactor": 12.0}, {"step": "Al* → Al(s)", "times": "4", "reaction_energy_eV": {"rev-vdW-DF2": -0.23, "r²SCAN+rVV10": -0.3, "optB88-vdW": -0.2, "RPBE": -0.3}}]}]}, "competing_reactions": {"fastest_steps_of_each_reactant_and_ligand": {"Ti(CH3CH(CH3)O)4*": [{"step": "Ti(CH3CH(CH3)O)4* → Ti(CH3CH(CH3)O)3* + CH3CH(CH3)O*", "values": "as above"}, {"step": "Ti(CH3CH(CH3)O)4* → Ti(CH3CH(CH3)O)3(CH3C(CH3)O)* + H*", "rev-vdW-DF2": [0.24, 1.63, -1.4, 1.3, 3.2], "r²SCAN+rVV10": [0.29, 1.73, -2.5, 0.3, 2.4], "optB88-vdW": [0.25, 1.7, -2.1, 0.7, 2.6], "RPBE": [0.48, 1.73, -2.5, 0.4, 2.4], "bonds_at_the_saddle": "C–H 1.92 Å", "log10_prefactor": 15.6}, {"step": "Ti(CH3CH(CH3)O)4* + H* → Ti(CH3CH(CH3)O)3* + CH3CH(CH3)OH*", "rev-vdW-DF2": [1.42, 2.12, -7.1, -3.2, -0.5], "r²SCAN+rVV10": [1.54, 2.29, -8.9, -4.7, -1.7], "optB88-vdW": [1.58, 2.23, -8.3, -4.2, -1.3], "RPBE": [0.47, 1.72, -2.8, 0.3, 2.5], "bonds_at_the_saddle": "Ti–O 3.66 Å, O–H 1.29 Å", "log10_prefactor": 15.4}, {"step": "Ti(CH3CH(CH3)O)4* → Ti(CH3CH(CH3)O)4(g)", "rev-vdW-DF2": [3.28, 3.28, -10.9, -5.0, -0.8], "r²SCAN+rVV10": [3.61, 3.61, -14.4, -7.8, -3.2], "optB88-vdW": [3.56, 3.56, -13.9, -7.4, -2.9], "RPBE": [0.54, 0.54, 13.0, 13.1, 13.1], "log10_prefactor": 23.9}], "AlH3(N(CH3)3)*": [{"step": "AlH3(N(CH3)3)* → AlH2(N(CH3)3)* + H*", "values": "as above"}, {"step": "AlH3(N(CH3)3)* → AlH3* + N(CH3)3*", "rev-vdW-DF2": [0.22, 1.01, 2.7, 4.5, 5.8], "r²SCAN+rVV10": [0.3, 1.14, 1.4, 3.4, 4.8], "optB88-vdW": [0.22, 0.97, 3.2, 4.9, 6.1], "RPBE": [0.23, 0.82, 4.8, 6.3, 7.2], "bonds_at_the_saddle": "Al–N 3.24 Å", "log10_prefactor": 13.4}, {"step": "AlH3(N(CH3)3)* → AlH3(N(CH3)3)(g)", "rev-vdW-DF2": [1.9, 1.9, -1.9, 1.5, 3.9], "r²SCAN+rVV10": [2.16, 2.16, -4.6, -0.8, 1.9], "optB88-vdW": [1.82, 1.82, -1.0, 2.2, 4.5], "RPBE": [1.03, 1.03, 7.4, 9.2, 10.4], "log10_prefactor": 18.2}], "CH3CH(CH3)O*": [{"step": "CH3CH(CH3)O* → CH3CHCH3* + O*", "rev-vdW-DF2": [-0.85, 0.93, 4.7, 6.3, 7.4], "r²SCAN+rVV10": [-0.81, 1.02, 3.7, 5.5, 6.7], "optB88-vdW": [-0.95, 0.88, 5.3, 6.8, 7.8], "RPBE": [-0.71, 1.09, 3.0, 4.9, 6.2], "bonds_at_the_saddle": "C–O 2.13 Å", "log10_prefactor": 14.5}, {"step": "CH3CH(CH3)O* → CH3C(CH3)O* + H*", "rev-vdW-DF2": [0.1, 1.57, -2.9, -0.2, 1.6], "r²SCAN+rVV10": [0.16, 1.66, -3.9, -1.1, 0.9], "optB88-vdW": [0.09, 1.63, -3.6, -0.8, 1.1], "RPBE": [0.62, 1.98, -7.3, -3.9, -1.5], "bonds_at_the_saddle": "C–H 1.59 Å", "log10_prefactor": 13.6}], "N(CH3)3*": [{"step": "N(CH3)3* → N(CH3)3(g)", "values": "as above"}, {"step": "N(CH3)3* → CH3N(CH2)CH3* + H*", "rev-vdW-DF2": [0.03, 1.58, -2.2, 0.4, 2.3], "r²SCAN+rVV10": [0.04, 1.67, -3.2, -0.5, 1.5], "optB88-vdW": [0.02, 1.64, -2.9, -0.2, 1.7], "RPBE": [0.24, 1.82, -4.8, -1.7, 0.4], "bonds_at_the_saddle": "C–H 1.55 Å", "log10_prefactor": 14.2}]}, "the_precursor_alone": {"about": "One dose and purge of the precursor on the clean face at 400 °C, in rev-vdW-DF2's simulation.", "gases_given_off_less_taken_up_per_nm2": {"H2(g)": 10, "CH3CHCH2(g)": 9.7, "Ti(CH3CH(CH3)O)4(g)": -2.9, "CH3CH2CH3(g)": 0.26}, "left_on_each_nm2": {"O*": 12, "C*": 4.6, "Ti*": 0.22}, "one_of_its_routes": "1/2 TiAl(s) + Ti(CH3CH(CH3)O)4(g) → 1/2 Ti3Al(s) + 4 CH3CHCH2(g) + 2 H2(g) + 4 O*", "steps": [{"step": "Ti(CH3CH(CH3)O)4(g) → Ti(CH3CH(CH3)O)4*", "values": "as above"}, {"step": "Ti(CH3CH(CH3)O)4* → Ti(CH3CH(CH3)O)3* + CH3CH(CH3)O*", "values": "as above"}, {"step": "Ti(CH3CH(CH3)O)3* → Ti(CH3CH(CH3)O)2* + CH3CH(CH3)O*", "values": "as above"}, {"step": "Ti(CH3CH(CH3)O)2* → Ti(CH3CH(CH3)O)* + CH3CH(CH3)O*", "values": "as above"}, {"step": "Ti(CH3CH(CH3)O)* → Ti* + CH3CH(CH3)O*", "values": "as above"}, {"step": "CH3CH(CH3)O* → CH3CHCH3* + O*", "times": "4", "values": "as above"}, {"step": "CH3CHCH3* → CH3CHCH2* + H*", "times": "4", "rev-vdW-DF2": [0.02, 0.96, 3.9, 5.5, 6.5], "r²SCAN+rVV10": [-0.02, 0.97, 3.8, 5.4, 6.5], "optB88-vdW": [0.05, 1.01, 3.3, 5.0, 6.1], "RPBE": [0.1, 1.13, 2.1, 4.0, 5.3], "bonds_at_the_saddle": "C–H 1.47 Å", "log10_prefactor": 13.9}, {"step": "CH3CHCH2* → CH3CHCH2(g)", "times": "4", "rev-vdW-DF2": [0.41, 0.41, 12.0, 12.6, 12.9], "r²SCAN+rVV10": [0.45, 0.45, 11.6, 12.2, 12.6], "optB88-vdW": [0.45, 0.45, 11.6, 12.2, 12.6], "RPBE": [-0.08, 0.0, 13.0, 13.1, 13.1], "log10_prefactor": 16.2}, {"step": "2 H* → H2*", "times": "2", "values": "as above"}, {"step": "H2* → H2(g)", "times": "2", "values": "as above"}, {"step": "Ti* → Ti(s)", "values": "as above"}, {"step": "3/2 TiAl(s) → 1/2 Ti3Al(s) + Al*", "times": "1/3", "reaction_energy_eV": {"rev-vdW-DF2": 0.91, "r²SCAN+rVV10": 1.05, "optB88-vdW": 0.88, "RPBE": 0.95}}, {"step": "3 Ti(s) + Al* → Ti3Al(s)", "times": "1/3", "values": "as above"}]}, "by_thermodynamics": {"about": "Each reactant's most favourable overall reaction by itself or with the film, whatever its rate, among the calculated solids and this network's gases, by rev-vdW-DF2's free energy at 300 °C.", "Ti(CH3CH(CH3)O)4": {"reaction": "58 TiAl(s) + Ti(CH3CH(CH3)O)4(g) → 29 TiAl2(s) + 14 TiH2(s) + 12 TiC(s) + 4 TiO(s)", "electronic energy, and free energy at 200, 300 and 400 °C with each gas at 1 bar, in eV": {"rev-vdW-DF2": [-39.35, -37.63, -36.77, -35.95], "r²SCAN+rVV10": [-41.89, -40.17, -39.31, -38.49], "optB88-vdW": [-39.82, -38.1, -37.23, -36.41], "RPBE": [-27.07, -25.35, -24.49, -23.67]}, "agreement": "The functionals agree on the sign at 300 °C, where they differ by up to 14.82 eV, or 43% of its mean size."}, "AlH3(N(CH3)3)": {"reaction": "23 TiAl(s) + AlH3(N(CH3)3)(g) → 12 TiAl2(s) + Ti2N(s) + 6 TiH2(s) + 3 TiC(s)", "electronic energy, and free energy at 200, 300 and 400 °C with each gas at 1 bar, in eV": {"rev-vdW-DF2": [-14.9, -13.68, -13.28, -12.91], "r²SCAN+rVV10": [-15.83, -14.61, -14.22, -13.84], "optB88-vdW": [-14.8, -13.59, -13.19, -12.82], "RPBE": [-11.06, -9.85, -9.45, -9.08]}, "agreement": "The functionals agree on the sign at 300 °C, where they differ by up to 4.77 eV, or 38% of its mean size."}}, "decomposition_in_the_gas": {"method": "Single points in Gaussian bases in our DFT code, on PBE0-D3(BJ) structures, for the single steps that a search with the learned potential OrbMol-v2 found likeliest. Saddles have transition-state theory's rates, and bonds that break without one a ceiling, from rejoining at every collision. The rates are for 10 Pa of the vapour in 100 Pa of N2, and are forward ones alone, so less is lost where the products rejoin. Surfaces, chains and routes of several steps aren't counted, and can be far faster. Against 5 measured rates of silanes' and aluminium alkyls' eliminations at high pressure, the rates were off by a mean factor of 18.1 in ωB97M-V, 19.8 in PBE0-D3(BJ) and 86.0 in r²SCAN-D4. As free-energy barriers, in ωB97M-V, 8 differences between them of over 0.2 eV (0.68 on average) were 29% off, and 100% had the right sign. So ωB97M-V missed our pass mark (tenfold, with differences under 50% off and 85% right in sign). No transition metal's rate was checked, nor the slowing at low pressure. These rates aren't in the simulation.", "Ti(CH3CH(CH3)O)4": {"fastest_at_400_°C": "Ti(CH3CH(CH3)O)4 → TiH(CH3CH(CH3)O)3 + CH3C(CH3)O", "log10 of the calculated channels' forward rate per second at 200, 300 and 400 °C": {"ωB97M-V": [-7.2, -3.5, -0.9], "PBE0-D3(BJ)": [-8.4, -4.5, -1.8], "r²SCAN-D4": [-7.6, -3.8, -1.2], "ωB97M(2)": [-7.8, -4.0, -1.3]}}, "AlH3(N(CH3)3)": {"fastest_at_400_°C": "AlH3(N(CH3)3) → AlH3 + N(CH3)3", "log10 of a ceiling on the calculated channels' forward rate per second at 200, 300 and 400 °C": {"ωB97M-V": [2.3, 4.2, 5.3], "PBE0-D3(BJ)": [2.3, 4.2, 5.3], "r²SCAN-D4": [2.0, 4.1, 5.2], "ωB97M(2)": [2.2, 4.2, 5.3], "CCSD(T)": [2.1, 4.1, 5.3]}}}}, "simulated_growth": {"about": "Simulated every 25 °C. Growth is the metal's atoms a nm² in the last cycle, and counts from 0.15. It's unlimited, as in chemical vapour deposition, if it's over 30 or if a dose of the precursor by itself still deposits over a quarter as much after 200 to 1,900 s of it, on the shared steps, which lack any traps or routes that this cycle's add. That deposit may then still be changing, by tenfold or more. What one reactant deposits otherwise is named at about that share, and etching is a net loss of the metal. Such rates assume an endless supply of gas. Self-limited growth needn't be saturated, since the cycle may clear the residues that stop a reactant by itself. A window is where growth is self-limited, the metal's share of the deposit is within 9 at.% of the film's, the precursor doesn't go on depositing with its residues, and no foreign solid is named. One is named only if it's favoured at the end of every dose (in unlimited growth, of the precursor's), among the elements and the incomplete set of compounds, nearly all binary, that were calculated. The face also has to hold over one atom a nm² of each of its foreign elements, even if only in whole ligands, so a solid may be favoured within a window too. Of several, the one that gains most for each of its atoms is named, though another may be more stable. All four functionals put every checked deposition from a halide, a carbonyl or RuO4 too far uphill, by about half of its enthalpy's mean size, so a lack of growth, or etching, may be false even where they agree.", "doubt": "The precursor's carbon has no sink in the model's main runs, so any that stays shuts the face, and limits the growth by assumption. A lack of deposition by the precursor alone, or a window's upper end, is therefore no sign that it's stable. In the other limit, if its carbon can also become graphite with no barrier, which may be too easy, the precursor alone still stops up to 650 °C in rev-vdW-DF2. Other residues, or fragments that don't reach bare C, can still shut the face, so that is no sign of stability either. Near or below the simulated amounts of C* and O*, DFT's layers rebuild the face or react, so their saturation is unsure, and a real face may go on reacting.", "rev-vdW-DF2": {"outcomes": {"50 °C": "no growth of TiAl, with solid Al2O3 favoured", "75 to 650 °C": "the cycles deposit an excess of the co-reactant's metal, with solid Al2O3 favoured; the co-reactant by itself, from the clean face, goes on depositing its own metal"}, "°C": [100, 150, 200, 250, 300, 350, 400], "Ti in a cycle": [0, 0.022, 0, 0, 0, 0, 0], "Al in a cycle": [8.9, 200, 2400, 21000, 120000, 540000, 1800000], "Ti from the precursor alone, with no sink for its carbon": [0, 0.0071, 0, 0, 0, 0, 0], "Ti from the precursor alone, if its residues can form solids, and its carbon graphite, with no barrier": [0, 0.0051, 0, 0, 0, 0.0057, 0.0055], "atoms from AlH3(N(CH3)3) alone, in one dose after a long exposure of the clean face": [7.8, 200, 2400, 21000, 130000, 550000, 1800000], "still_changing_in_the_last_cycle": "50 and 150 °C", "C left in broken ligands by its first dose": [0.11, 0.27, 0.68, 1.5, 2.6, 3.7, 4.6], "at_50_°C_where_the_cycles_give_no_growth": {"left_on_each_nm2": {"H*": 18, "AlH3*": 4.8, "Al*": 4.4, "Ti(CH3CH(CH3)O)3*": 1.0}}}, "r²SCAN+rVV10": {"outcomes": {"50 °C": "no growth of TiAl, with solid TiC favoured", "75 °C": "no growth of TiAl, with solid Al2O3 favoured", "100 °C": "no growth of TiAl, with solid Al2O3 favoured; the co-reactant by itself, from the clean face, goes on depositing its own metal", "125 to 650 °C": "the cycles deposit an excess of the co-reactant's metal, with solid Al2O3 favoured; the co-reactant by itself, from the clean face, goes on depositing its own metal"}, "°C": [100, 150, 200, 250, 300, 350, 400], "Ti in a cycle": [0, 0, 0.023, 0, 0, 0, 0], "Al in a cycle": [0.68, 32, 550, 4500, 31000, 150000, 570000], "Ti from the precursor alone, with no sink for its carbon": [0, 0, 0, 0.0078, 0, 0, 0], "Ti from the precursor alone, if its residues can form solids, and its carbon graphite, with no barrier": [0, 0, 0, 0.02, 0, 0.0071, 0.0075], "atoms from AlH3(N(CH3)3) alone, in one dose after a long exposure of the clean face": [0.56, 32, 550, 4500, 31000, 150000, 570000], "still_changing_in_the_last_cycle": "75 and 200 °C", "C left in broken ligands by its first dose": [0, 0.14, 0.34, 0.47, 1.2, 2.2, 3.1], "at_100_°C_where_the_cycles_give_no_growth": {"left_on_each_nm2": {"H*": 18, "Al*": 18, "AlH3*": 3.1, "AlH*": 2.5}}}, "optB88-vdW": {"outcomes": {"50 °C": "no growth of TiAl, with solid TiC favoured", "75 °C": "no growth of TiAl, with solid Al2O3 favoured; the co-reactant by itself, from the clean face, goes on depositing its own metal", "100 to 650 °C": "the cycles deposit an excess of the co-reactant's metal, with solid Al2O3 favoured; the co-reactant by itself, from the clean face, goes on depositing its own metal"}, "°C": [100, 150, 200, 250, 300, 350, 400], "Ti in a cycle": [0, 0.0098, 0, 0, 0, 0, 0], "Al in a cycle": [2.9, 62, 880, 8600, 58000, 280000, 880000], "Ti from the precursor alone, with no sink for its carbon": [0, 0.026, 0, 0, 0, 0, 0], "Ti from the precursor alone, if its residues can form solids, and its carbon graphite, with no barrier": [0, 0.014, 0.012, 0, 0.0052, 0.0088, 0.0093], "atoms from AlH3(N(CH3)3) alone, in one dose after a long exposure of the clean face": [2.6, 62, 920, 9000, 60000, 290000, 960000], "still_changing_in_the_last_cycle": "50 and 150 °C", "C left in broken ligands by its first dose": [0.16, 0.27, 0.62, 1.1, 2.0, 2.9, 3.7], "at_75_°C_where_the_cycles_give_no_growth": {"left_on_each_nm2": {"Al*": 18, "H*": 18, "AlH*": 5.0, "Ti(CH3CH(CH3)O)2*": 2.0}, "most_limiting_step": "Ti(CH3CH(CH3)O)2* → Ti(CH3CH(CH3)O)* + CH3CH(CH3)O*, in the dose and purge of AlH3(N(CH3)3). Its barrier on the bare face is 1.29 eV. Made ten times faster both ways, it raises the growth a few cycles later from 0.00015 to 0.00035, the most of 16 tried that pile up no residue. Over the last 20 of 200 more cycles the mean growth is 0.00036 with that haste, and 0.00015 without."}}, "RPBE": {"outcomes": {"50 °C": "no growth of TiAl, with solid TiH2 favoured", "75 °C": "no growth of TiAl", "100 to 650 °C": "the cycles deposit an excess of the co-reactant's metal; the co-reactant by itself, from the clean face, goes on depositing its own metal"}, "°C": [100, 150, 200, 250, 300, 350, 400], "Ti in a cycle": [0, 0, 0, 0, 0, 0, 0], "Al in a cycle": [1.3, 37, 410, 3100, 15000, 52000, 140000], "Ti from the precursor alone, with no sink for its carbon": [0, 0, 0, 0, 0, 0, 0], "Ti from the precursor alone, if its residues can form solids, and its carbon graphite, with no barrier": [0, 0, 0, 0, 0, 0, 0], "atoms from AlH3(N(CH3)3) alone, in one dose after a long exposure of the clean face": [1.1, 37, 410, 3100, 15000, 52000, 140000], "C left in broken ligands by its first dose": [0, 0, 0, 0, 0, 0, 0], "at_75_°C_where_the_cycles_give_no_growth": {"left_on_each_nm2": {"Al*": 18, "H*": 11, "AlH*": 6.3}}}, "rev-vdW-DF2, if every adsorbate crowds every other": {"50 °C": "no growth of TiAl, with solid TiH2 favoured", "75 °C": "no growth of TiAl, with solid Al2O3 favoured; the co-reactant by itself, from the clean face, goes on depositing its own metal", "100 to 650 °C": "the cycles deposit an excess of the co-reactant's metal, with solid Al2O3 favoured; the co-reactant by itself, from the clean face, goes on depositing its own metal"}}, "one_simulated_cycle": {"about": "Cycle 18 of rev-vdW-DF2's simulation at 400 °C, on each nm². Only the largest amounts are given.", "doses": [{"dose": "Ti(CH3CH(CH3)O)4", "gases_given_off_less_taken_up": {"H2(g)": 0.026}, "left_after_its_purge": {"O*": 19, "Al*": 18}, "change_in_solids": {"Al(s)": 0.024}}, {"dose": "AlH3(N(CH3)3)", "gases_given_off_less_taken_up": {"H2(g)": 2700000, "AlH3(N(CH3)3)(g)": -1800000, "N(CH3)3(g)": 1800000, "AlH3(g)": 55000}, "left_after_its_purge": {"O*": 19, "Al*": 18}, "change_in_solids": {"Al(s)": 1800000}}]}, "simulated_window_up_to_400_°C": {"rev-vdW-DF2": "none", "r²SCAN+rVV10": "none", "optB88-vdW": "none", "RPBE": "none", "agreement": "No functional has one.", "rev-vdW-DF2, if every adsorbate crowds every other": "none"}}